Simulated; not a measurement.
{"formula": "Ba3SrCa2W2O12", "space_group": "P1", "property": "Raman spectrum", "method": {"name": "harmonic modes at Γ, from force constants, Born charges and Raman tensors by perturbation theory in r²SCAN, with Placzek's formula for a powder's areas at 532 nm and 300 K, off resonance", "program": "The DFT code, with our own scripts for the modes, their symmetries and their areas", "known_error": "In our tests on 40 insulators, half of 110 measured Raman lines were met within 1.4%, and nine in ten within 7%; the line of largest area was the one that is measured strongest in 8 of 10 crystals (whose spectra we took from memory), and no efficiency was set against a measured one."}, "notes": ["Strongest means of largest area. Widths aren't calculated, and a narrow line may stand taller.", "Only a few kinds of bond are examined in naming a mode's motion, so it may also stretch others.", "Polar modes are given at their transverse frequencies, with only the Raman area that is scattered within about 15 cm⁻¹ of those. Their longitudinal and oblique waves scatter at other frequencies, and are left out of the lines, the total and the shares.", "Stability away from Γ wasn't calculated.", "The values leave out spin–orbit coupling.", "The remaining notes are on the crystal's structure and ground state.", "In a wide-gap oxide of Ti, V, Nb, Ta, Mo or W, the gap in r²SCAN is typically 0 to 15% below the measured edge of absorption, by our tests."], "values": {"lines_allowed_by_symmetry": 57, "strongest_line_cm-1": 827, "strongest_line_percent_of_area": 25, "strongest_line_efficiency_1e-9_per_cm_per_sr": 130, "total_efficiency_1e-9_per_cm_per_sr": 540, "lines": [{"frequency_cm-1": 50, "symmetry": "A", "area_percent_of_strongest": null, "kinetic_energy_and_motion": "O 83%; turns WO₆ groups"}, {"frequency_cm-1": 60, "symmetry": "A", "area_percent_of_strongest": 30, "kinetic_energy_and_motion": "O 89%; turns WO₆ groups"}, {"frequency_cm-1": 65, "symmetry": "A", "area_percent_of_strongest": 2, "kinetic_energy_and_motion": "Ba 39%, Sr 28%, W 17%"}, {"frequency_cm-1": 75, "symmetry": "A", "area_percent_of_strongest": 1, "kinetic_energy_and_motion": "Ba 61%, O 22%"}, {"frequency_cm-1": 81, "symmetry": "A", "area_percent_of_strongest": "<1", "kinetic_energy_and_motion": "Ba 67%"}, {"frequency_cm-1": 85, "symmetry": "A", "area_percent_of_strongest": 1, "kinetic_energy_and_motion": "Ba 55%, W 20%, Sr 19%"}, {"frequency_cm-1": 89, "symmetry": "A", "area_percent_of_strongest": 4, "kinetic_energy_and_motion": "Ba 58%, Sr 21%"}, {"frequency_cm-1": 97, "symmetry": "A", "area_percent_of_strongest": 15, "kinetic_energy_and_motion": "Ba 60%, Sr 26%"}, {"frequency_cm-1": 99, "symmetry": "A", "area_percent_of_strongest": 17, "kinetic_energy_and_motion": "Ba 74%"}, {"frequency_cm-1": 107, "symmetry": "A", "area_percent_of_strongest": 21, "kinetic_energy_and_motion": "Ba 73%"}, {"frequency_cm-1": 110, "symmetry": "A", "area_percent_of_strongest": 34, "kinetic_energy_and_motion": "Ba 71%, Sr 17%"}, {"frequency_cm-1": 114, "symmetry": "A", "area_percent_of_strongest": 8, "kinetic_energy_and_motion": "Ba 32%, Sr 27%, O 20%"}, {"frequency_cm-1": 117, "symmetry": "A", "area_percent_of_strongest": 23, "kinetic_energy_and_motion": "Ba 56%, O 23%, Sr 18%"}, {"frequency_cm-1": 125, "symmetry": "A", "area_percent_of_strongest": 4, "kinetic_energy_and_motion": "O 38%, Ba 31%, W 24%"}, {"frequency_cm-1": 126, "symmetry": "A", "area_percent_of_strongest": 1, "kinetic_energy_and_motion": "Ba 38%, W 27%, O 21%"}, {"frequency_cm-1": 132, "symmetry": "A", "area_percent_of_strongest": 4, "kinetic_energy_and_motion": "O 50%, Sr 22%"}, {"frequency_cm-1": 138, "symmetry": "A", "area_percent_of_strongest": "<1", "kinetic_energy_and_motion": "O 35%, W 31%, Ba 19%"}, {"frequency_cm-1": 147, "symmetry": "A", "area_percent_of_strongest": 3, "kinetic_energy_and_motion": "O 67%, W 21%; turns WO₆ groups"}, {"frequency_cm-1": 150, "symmetry": "A", "area_percent_of_strongest": "<1", "kinetic_energy_and_motion": "W 52%, O 35%; shifts WO₆ groups"}, {"frequency_cm-1": 160, "symmetry": "A", "area_percent_of_strongest": 5, "kinetic_energy_and_motion": "O 88%; turns WO₆ groups"}, {"frequency_cm-1": 185, "symmetry": "A", "area_percent_of_strongest": 3, "kinetic_energy_and_motion": "O 90%; turns WO₆ groups"}, {"frequency_cm-1": 200, "symmetry": "A", "area_percent_of_strongest": "<1", "kinetic_energy_and_motion": "O 96%; bends WO₆ groups"}, {"frequency_cm-1": 210, "symmetry": "A", "area_percent_of_strongest": 1, "kinetic_energy_and_motion": "O 92%; bends WO₆ groups"}, {"frequency_cm-1": 227, "symmetry": "A", "area_percent_of_strongest": "<1", "kinetic_energy_and_motion": "O 93%; bends WO₆ groups"}, {"frequency_cm-1": 237, "symmetry": "A", "area_percent_of_strongest": "<1", "kinetic_energy_and_motion": "O 87%; bends WO₆ groups"}, {"frequency_cm-1": 241, "symmetry": "A", "area_percent_of_strongest": 2, "kinetic_energy_and_motion": "O 65%, Ca 28%; bends WO₆ groups"}, {"frequency_cm-1": 247, "symmetry": "A", "area_percent_of_strongest": "<1", "kinetic_energy_and_motion": "O 87%; bends WO₆ groups"}, {"frequency_cm-1": 258, "symmetry": "A", "area_percent_of_strongest": "<1", "kinetic_energy_and_motion": "Ca 50%, O 43%"}, {"frequency_cm-1": 259, "symmetry": "A", "area_percent_of_strongest": "<1", "kinetic_energy_and_motion": "Ca 50%, O 43%"}, {"frequency_cm-1": 266, "symmetry": "A", "area_percent_of_strongest": "<1", "kinetic_energy_and_motion": "Ca 82%"}, {"frequency_cm-1": 270, "symmetry": "A", "area_percent_of_strongest": "<1", "kinetic_energy_and_motion": "O 68%, Ca 25%; bends WO₆ groups"}, {"frequency_cm-1": 273, "symmetry": "A", "area_percent_of_strongest": "<1", "kinetic_energy_and_motion": "Ca 90%"}, {"frequency_cm-1": 278, "symmetry": "A", "area_percent_of_strongest": "<1", "kinetic_energy_and_motion": "Ca 85%"}, {"frequency_cm-1": 300, "symmetry": "A", "area_percent_of_strongest": "<1", "kinetic_energy_and_motion": "Ca 46%, W 35%, O 19%"}, {"frequency_cm-1": 307, "symmetry": "A", "area_percent_of_strongest": "<1", "kinetic_energy_and_motion": "O 35%, W 32%, Ca 32%"}, {"frequency_cm-1": 314, "symmetry": "A", "area_percent_of_strongest": "<1", "kinetic_energy_and_motion": "O 39%, W 30%, Ca 30%; bends WO₆ groups"}, {"frequency_cm-1": 319, "symmetry": "A", "area_percent_of_strongest": "<1", "kinetic_energy_and_motion": "O 69%, W 24%; bends WO₆ groups"}, {"frequency_cm-1": 329, "symmetry": "A", "area_percent_of_strongest": 1, "kinetic_energy_and_motion": "O 75%, W 20%; bends WO₆ groups"}, {"frequency_cm-1": 398, "symmetry": "A", "area_percent_of_strongest": "<1", "kinetic_energy_and_motion": "O 88%; bends WO₆ groups"}, {"frequency_cm-1": 401, "symmetry": "A", "area_percent_of_strongest": 3, "kinetic_energy_and_motion": "O 99%; bends WO₆ groups"}, {"frequency_cm-1": 411, "symmetry": "A", "area_percent_of_strongest": 13, "kinetic_energy_and_motion": "O 99%; bends WO₆ groups"}, {"frequency_cm-1": 412, "symmetry": "A", "area_percent_of_strongest": 23, "kinetic_energy_and_motion": "O 99%; bends WO₆ groups"}, {"frequency_cm-1": 419, "symmetry": "A", "area_percent_of_strongest": 27, "kinetic_energy_and_motion": "O 99%; bends WO₆ groups"}, {"frequency_cm-1": 427, "symmetry": "A", "area_percent_of_strongest": 34, "kinetic_energy_and_motion": "O 99%; bends WO₆ groups"}, {"frequency_cm-1": 444, "symmetry": "A", "area_percent_of_strongest": "<1", "kinetic_energy_and_motion": "O 94%; bends WO₆ groups"}, {"frequency_cm-1": 557, "symmetry": "A", "area_percent_of_strongest": "<1", "kinetic_energy_and_motion": "O 97%; stretches W–O antisymmetrically"}, {"frequency_cm-1": 560, "symmetry": "A", "area_percent_of_strongest": "<1", "kinetic_energy_and_motion": "O 97%; stretches W–O antisymmetrically"}, {"frequency_cm-1": 571, "symmetry": "A", "area_percent_of_strongest": "<1", "kinetic_energy_and_motion": "O 97%; stretches W–O antisymmetrically"}, {"frequency_cm-1": 575, "symmetry": "A", "area_percent_of_strongest": "<1", "kinetic_energy_and_motion": "O 97%; stretches W–O antisymmetrically"}, {"frequency_cm-1": 582, "symmetry": "A", "area_percent_of_strongest": "<1", "kinetic_energy_and_motion": "O 97%; stretches W–O antisymmetrically"}, {"frequency_cm-1": 587, "symmetry": "A", "area_percent_of_strongest": 1, "kinetic_energy_and_motion": "O 99%; stretches W–O antisymmetrically"}, {"frequency_cm-1": 590, "symmetry": "A", "area_percent_of_strongest": 2, "kinetic_energy_and_motion": "O 100%; stretches W–O antisymmetrically"}, {"frequency_cm-1": 604, "symmetry": "A", "area_percent_of_strongest": "<1", "kinetic_energy_and_motion": "O 99%; stretches W–O antisymmetrically"}, {"frequency_cm-1": 607, "symmetry": "A", "area_percent_of_strongest": "<1", "kinetic_energy_and_motion": "O 99%; stretches W–O antisymmetrically"}, {"frequency_cm-1": 729, "symmetry": "A", "area_percent_of_strongest": "<1", "kinetic_energy_and_motion": "O 93%; stretches W–O antisymmetrically"}, {"frequency_cm-1": 818, "symmetry": "A", "area_percent_of_strongest": 16, "kinetic_energy_and_motion": "O 99%; stretches W–O symmetrically"}, {"frequency_cm-1": 827, "symmetry": "A", "area_percent_of_strongest": 100, "kinetic_energy_and_motion": "O 100%; stretches W–O symmetrically"}], "optical_modes_by_where_symmetry_allows_them": {"Raman and infrared": "57A"}, "mean_electronic_permittivity": 4.13}, "structure": {"cell": {"a": 5.899, "b": 5.933, "c": 10.186, "alpha": 73.31, "beta": 73.38, "gamma": 60.28}, "sites": [["Ba", "1a", 0, 0, 0], ["Ba", "1a", 0.2483, 0.2528, 0.2497], ["Ba", "1a", 0.5037, 0.498, 0.4997], ["Sr", "1a", 0.7371, 0.7574, 0.7556], ["Ca", "1a", 0.3742, 0.3765, 0.8724], ["Ca", "1a", 0.8753, 0.8751, 0.3777], ["W", "1a", 0.1252, 0.1252, 0.6278], ["W", "1a", 0.6261, 0.6258, 0.123], ["O", "1a", -0.0036, 0.455, 0.501], ["O", "1a", 0.0731, 0.9653, 0.5067], ["O", "1a", 0.1542, 0.3104, 0.745], ["O", "1a", 0.2762, 0.7945, 0.7516], ["O", "1a", 0.2724, 0.7233, 0.2272], ["O", "1a", 0.4852, 0.0343, 0.5312], ["O", "1a", 0.5022, 0.956, -0.0042], ["O", "1a", 0.5616, 0.4726, 1.0036], ["O", "1a", 0.6925, 0.7811, 0.2413], ["O", "1a", 0.7498, 0.2914, 0.2473], ["O", "1a", 0.7749, 0.1886, 0.7291], ["O", "1a", 0.9816, 0.5292, 0.0221]], "relaxed_in": "r²SCAN", "starting_structure": "a calculated one from the Materials Project"}, "ground_state": {"method": "r²SCAN", "program": "dft", "energy_above_hull_meV_per_atom": 8, "magnetic_order": "none"}, "notes_on_the_results": {"notes": ["Its lines under 50 cm⁻¹ aren't counted among the strongest, in the shares or in the efficiencies. They lie close to the laser's own line, and their areas go nearly as the inverse square of an unsure frequency. As calculated, and in percent of the strongest line above 50 cm⁻¹, the area is 39 at 50 cm⁻¹.", "In the vibration at 827 cm⁻¹, with the largest move of an atom taken as 0.1 Å, the first-order changes of length include +0.04 to +0.10 Å for W–O (1.92 to 1.93 Å long), −0.10 to −0.04 Å for Ca–O (2.28 to 2.30 Å long, and changing most at 2.28) and −0.02 to 0.00 Å for Ba–O (2.68 to 3.20 Å long, and changing most at 2.71).", "For the three strongest lines above 50 cm⁻¹, the sites with at least 15% of the kinetic energy are: O12 (15%) in the A line at 827 cm⁻¹; Ba3 (35%), Ba1 (29%) and Sr (17%) in the A line at 110 cm⁻¹; O3 (19%) and O2 (17%) in the A line at 427 cm⁻¹. An element's sites are numbered in the structure's order."]}, "run_times": {"this_property": ["r²SCAN DFPT Γ-point phonons, permittivity and Born charges with their ground state (20 atoms, 32 k-points, further k-points of its own for the field's response): 5.9 min on 4 vCPUs (Intel Xeon Platinum 8375C).", "r²SCAN DFPT Raman tensors and χ⁽²⁾ with their ground state (20 atoms, 18 k-points, 32-point k-mesh for the density and further k-points of its own for the field's response): 98 s on 16 vCPUs (AMD EPYC).", "Together these used 50 vCPU-minutes."]}}